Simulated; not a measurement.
{"formula": "La3FeInS7", "space_group": "P6_3", "property": "phonon spectrum", "method": {"name": "harmonic phonons by finite displacements in r²SCAN", "program": "The DFT code for the forces and phonopy 4.13 for the interpolation, with our own scripts for the force constants and sums", "known_error": "In our tests of r²SCAN on magnetic insulators, mostly with a U, the highest optical frequency at Γ, without any longitudinal shift, was typically 1% from the measured one and at worst 35% (17 crystals), and the entropy, which lacks the spins' part, up to 22% too low (4)."}, "notes": ["The force constants are from frozen waves at 8 distinct wavevectors, on a superlattice that is at least 12 Å across.", "Its magnetic state has less symmetry than its space group, as has any distortion that comes with it, which can split modes, and where it makes two kinds of one named point, the softer is listed.", "The LO–TO splitting is from Born charges and ε∞ found by perturbation theory with PBEsol+U, on the crystal as relaxed in PBEsol+U, with a U of 3.5 eV on Fe, so the longitudinal modes and the highest frequency are less sure than the rest.", "The optical frequencies at Γ are without the shift of the longitudinal modes.", "The sums over the modes are given whether or not the crystal survives to each temperature, and leave out anharmonicity, thermal expansion and the spins' part.", "An instability between the calculated wavevectors could be missed, as could a weak one to a uniform strain.", "The Debye temperature is that of a Debye spectrum with the same mean frequency, and can lie far from the usual one, which rests on the sound waves.", "The dispersion's lines are in the reciprocal axes of the conventional cell, and run from Γ up to the wave that doubles the primitive cell. A point with * is interpolated, which is least sure for the lowest branches, and can make a real mode imaginary. At ζ = 0 the longitudinal modes have their shift for that direction. The moments make some equivalent directions unlike. Each line is only one of those, and its indices don't say which.", "The remaining notes are on the crystal's structure and ground state.", "r²SCAN can choose the wrong magnetic order, or give one to a crystal that really has none."], "caution": "The crystal's structure or ground state is in some doubt; see the notes after the results.", "structure": {"cell": {"a": 10.179, "c": 6.337}, "sites": [["La", "6c", 0.1497, 0.3737, 0], ["Fe", "2a", 0, 0, 0.3109], ["In", "2b", "1/3", "2/3", 0.4275], ["S", "2b", "1/3", "2/3", 0.8067], ["S", "6c", 0.0829, 0.5683, 0.2613], ["S", "6c", 0.0939, 0.2268, 0.5722]], "relaxed_in": "r²SCAN", "starting_structure": "a measured one from the Crystallography Open Database"}, "values": {"has_imaginary_modes": false, "highest_frequency_cm-1": 366, "optical_frequencies_at_gamma_cm-1": [47, 64, 67, 67, 68, 69, 71, 74, 76, 76, 79, 84, 84, 88, 90, 91, 99, 100, 106, 109, 121, 126, 128, 133, 135, 137, 144, 158, 161, 162, 162, 168, 170, 170, 176, 177, 184, 185, 201, 203, 203, 204, 205, 217, 218, 218, 220, 222, 229, 231, 232, 236, 241, 244, 247, 261, 267, 273, 277, 280, 286, 311, 313, 319, 319, 322, 326, 357, 357], "highest_longitudinal_frequency_at_gamma_cm-1": 366, "frequencies_at_zone_boundary_cm-1": {"M": [33, 42, 42, 45, 54, 59, 62, 67, 70, 72, 75, 75, 77, 80, 83, 84, 89, 93, 94, 98, 101, 107, 112, 112, 126, 130, 133, 137, 142, 143, 148, 158, 166, 166, 168, 168, 174, 178, 178, 186, 193, 195, 203, 205, 206, 210, 214, 215, 219, 221, 226, 228, 232, 235, 239, 245, 245, 261, 267, 275, 281, 281, 282, 288, 312, 319, 321, 322, 327, 328, 357, 357], "L": [44, 44, 51, 51, 55, 55, 64, 64, 67, 67, 75, 75, 79, 79, 86, 86, 90, 90, 104, 104, 106, 106, 111, 111, 117, 117, 133, 133, 153, 153, 166, 166, 168, 168, 174, 174, 178, 178, 183, 183, 189, 189, 193, 193, 205, 205, 216, 216, 219, 219, 228, 228, 232, 232, 240, 240, 254, 254, 265, 265, 277, 277, 285, 285, 314, 314, 316, 316, 325, 325, 362, 362], "A": [45, 45, 51, 51, 54, 54, 59, 59, 65, 65, 74, 74, 84, 84, 86, 86, 90, 90, 99, 99, 104, 104, 111, 111, 120, 120, 128, 128, 158, 158, 167, 167, 168, 168, 172, 172, 174, 174, 183, 183, 191, 191, 197, 197, 209, 209, 216, 216, 219, 219, 231, 231, 234, 234, 239, 239, 252, 252, 263, 263, 276, 276, 283, 283, 312, 312, 316, 316, 324, 324, 363, 363]}, "dispersion_cm-1": {"(ζ, 0, 0)": {"ζ = 0": [0, 0, 0, 47, 64, 67, 67, 68, 69, 71, 74, 76, 76, 79, 84, 85, 88, 90, 91, 99, 100, 106, 109, 121, 126, 128, 133, 137, 139, 144, 158, 161, 162, 162, 169, 170, 175, 177, 184, 185, 195, 203, 203, 204, 205, 208, 217, 218, 219, 222, 225, 229, 231, 232, 237, 241, 247, 261, 267, 273, 273, 277, 280, 298, 312, 319, 319, 322, 325, 326, 357, 357], "ζ = 1/4*": [20, 23, 36, 51, 57, 61, 64, 67, 69, 73, 75, 76, 77, 82, 84, 86, 87, 88, 94, 99, 101, 108, 109, 124, 125, 128, 130, 137, 138, 144, 156, 159, 162, 164, 169, 171, 174, 175, 182, 185, 195, 198, 202, 204, 207, 209, 215, 217, 219, 222, 226, 227, 230, 233, 240, 242, 247, 260, 267, 275, 276, 279, 280, 296, 312, 319, 320, 322, 326, 327, 357, 357], "ζ = 1/2": [35, 38, 42, 42, 58, 60, 62, 67, 74, 74, 76, 78, 78, 81, 83, 83, 86, 87, 93, 101, 104, 108, 114, 115, 126, 127, 130, 136, 139, 147, 151, 155, 163, 164, 171, 172, 172, 175, 178, 187, 195, 195, 202, 203, 208, 211, 213, 216, 218, 222, 226, 228, 228, 234, 240, 242, 248, 259, 267, 276, 278, 279, 282, 295, 312, 319, 321, 322, 328, 328, 357, 357]}, "(ζ, ζ, 0)": {"ζ = 0": [0, 0, 0, 47, 64, 67, 67, 68, 69, 71, 74, 76, 76, 79, 84, 85, 88, 90, 91, 99, 100, 106, 109, 121, 126, 129, 133, 137, 138, 144, 158, 161, 162, 162, 170, 170, 172, 177, 184, 185, 195, 202, 203, 204, 205, 209, 217, 218, 218, 222, 226, 229, 231, 232, 237, 242, 247, 261, 267, 273, 275, 277, 281, 295, 311, 319, 319, 322, 324, 326, 357, 357], "ζ = 1/3*": [38, 43, 44, 46, 52, 57, 63, 66, 67, 73, 77, 79, 79, 81, 83, 86, 89, 92, 93, 97, 105, 107, 110, 113, 126, 132, 133, 134, 138, 145, 146, 156, 163, 166, 169, 170, 174, 178, 181, 181, 194, 198, 200, 204, 205, 211, 214, 215, 217, 221, 227, 229, 229, 239, 240, 242, 246, 257, 267, 277, 279, 281, 283, 290, 312, 320, 321, 322, 327, 328, 357, 357], "ζ = 1/2": [35, 41, 42, 42, 59, 63, 65, 66, 71, 72, 76, 78, 78, 81, 83, 84, 90, 91, 92, 99, 100, 107, 114, 115, 125, 129, 131, 137, 138, 146, 146, 156, 163, 165, 169, 170, 174, 177, 179, 187, 192, 195, 202, 207, 208, 210, 214, 215, 219, 221, 225, 227, 231, 235, 240, 243, 247, 258, 267, 277, 279, 281, 282, 291, 313, 319, 322, 322, 327, 329, 357, 357]}, "(0, 0, ζ)": {"ζ = 0": [0, 0, 0, 47, 64, 67, 67, 68, 69, 71, 74, 76, 77, 79, 84, 85, 88, 90, 91, 99, 100, 106, 109, 122, 126, 128, 133, 135, 137, 158, 160, 162, 162, 168, 169, 170, 172, 176, 184, 184, 187, 201, 203, 203, 205, 217, 218, 218, 220, 222, 229, 231, 232, 236, 241, 244, 247, 247, 261, 271, 275, 277, 280, 286, 311, 313, 319, 319, 323, 326, 357, 366], "ζ = 1/4*": [29, 32, 53, 54, 55, 57, 59, 61, 64, 71, 74, 75, 76, 80, 84, 85, 87, 90, 93, 103, 104, 109, 113, 115, 121, 127, 129, 140, 144, 156, 157, 164, 166, 166, 170, 173, 173, 179, 183, 186, 193, 196, 198, 199, 200, 213, 214, 221, 222, 223, 226, 231, 233, 235, 239, 243, 249, 249, 263, 269, 274, 278, 281, 284, 310, 315, 316, 318, 324, 325, 359, 365], "ζ = 1/2": [45, 45, 51, 51, 54, 54, 59, 59, 65, 65, 74, 74, 84, 84, 86, 86, 90, 90, 99, 99, 104, 104, 111, 111, 120, 120, 128, 128, 158, 158, 167, 167, 168, 168, 172, 172, 174, 174, 183, 183, 191, 191, 197, 197, 209, 209, 216, 216, 219, 219, 231, 231, 234, 234, 239, 239, 252, 252, 263, 263, 276, 276, 283, 283, 312, 312, 316, 316, 324, 324, 363, 363]}}, "density_of_states": {"bin_width_cm-1": 20, "percent_of_modes": [0, 1, 6, 10, 9, 7, 5, 4, 10, 7, 8, 9, 3, 6, 3, 5, 4, 1, 2]}, "mean_frequency_cm-1": 176, "mean_frequency_by_element_cm-1": {"La": 102, "Fe": 125, "In": 131, "S": 221}, "debye_temperature_of_the_mean_frequency_K": 337, "widest_gap_cm-1": 28, "branch_groups": [{"branches": 64, "range_cm-1": [0, 298], "kinetic_energy_percent": {"S": 55, "La": 28}}, {"branches": 6, "range_cm-1": [310, 329], "kinetic_energy_percent": {"S": 88, "In": 11}}, {"branches": 2, "range_cm-1": [357, 366], "kinetic_energy_percent": {"S": 86, "In": 14}}], "zero_point_energy_meV_per_atom": 32.7, "vibrational_free_energy_meV_per_atom": {"50 K": 32, "100 K": 28, "200 K": 8, "298 K": -22, "600 K": -156, "1000 K": -394}, "vibrational_entropy_J_per_K_mol_atoms": {"50 K": 4.2, "100 K": 11.9, "200 K": 24.8, "298 K": 33.8, "600 K": 50.6, "1000 K": 63.2}, "isochoric_heat_capacity_J_per_K_mol_atoms": {"50 K": 7.4, "100 K": 15.2, "200 K": 21.4, "298 K": 23.2, "600 K": 24.5, "1000 K": 24.8}, "isochoric_specific_heat_at_298_K_J_per_g_K": 0.343, "mean_on_site_force_constant_N_per_m": {"La": 108, "Fe": 59, "In": 178, "S": 102}, "rms_displacement_along_one_axis_at_298_K_Å": {"La": 0.101, "Fe": 0.115, "In": 0.105, "S": 0.103}, "rms_displacement_along_one_axis_at_0_K_Å": {"La": 0.039, "Fe": 0.053, "In": 0.041, "S": 0.054}, "rms_displacement_by_axis_at_298_K_Å": {"La": {"c": 0.108, "perpendicular to c": 0.097}, "Fe": {"c": 0.108, "perpendicular to c": 0.118}, "In": {"c": 0.086, "perpendicular to c": 0.113}, "S": {"c": 0.105, "perpendicular to c": 0.102}}}, "ground_state": {"method": "r²SCAN", "program": "dft", "energy_above_hull_meV_per_atom": 13, "magnetic_order": "antiferromagnetic", "kind_of_order_is_decided_in_this_method": false}, "notes_on_the_results": {"notes": ["The zone's boundary is listed only where a wave doubles the cell. The softest mode there has 62% of its kinetic energy on La, 20% on S and 17% on In, and moves the atoms mostly perpendicular to c. La moves furthest.", "The forces are those of its calculated antiferromagnetic order at 0 K.", "The remaining notes are on the crystal's structure and ground state.", "The magnetic order is undecided, since the states that were compared may fill their orbitals differently.", "A distortion to a lower symmetry strains the crystal by up to 0.6% and shifts atoms by up to 0.04 Å, which is averaged out in the structure that is given.", "Without a U, the gap in r²SCAN of a compound with moments on an open d shell can be several times too narrow."]}, "run_times": {"this_property": ["r²SCAN single point, 325 runs (spin-polarised): from 2.3 min (24 atoms, 96 k-points) to 11 min (48 atoms, 48 k-points) on 16 vCPUs (AMD EPYC), summing to 32 h.", "PBEsol+U single point, 4 runs (spin-polarised): from 50 s (48 atoms, 12 k-points) to 3.3 min (48 atoms, 40 k-points) on 16 vCPUs (AMD EPYC), summing to 6.5 min.", "PBEsol+U search for the lowest filling of the orbitals (48 atoms, 4 k-points, spin-polarised, light settings): 9.4 min on 16 vCPUs (AMD EPYC).", "PBEsol+U relaxation (48 atoms, 12 k-points, spin-polarised, 6 steps): 1.8 min on 16 vCPUs (AMD EPYC).", "PBEsol+U single point with band energies, 3 runs (24 atoms, 80 k-points, spin-polarised): from 65 s (bands at 17 k-points) to 2.1 min (bands at 54 k-points) on 16 vCPUs (AMD EPYC), summing to 4.8 min.", "PBEsol+U DFPT permittivity and Born charges with their ground state (24 atoms, 32 k-points, 256-point k-mesh for the field's response in a reduced basis, spin-polarised): 14 min on 32 vCPUs (Intel Xeon).", "phonopy, phonon spectrum and thermal properties from given force constants (24 atoms): 16 s on 4 vCPUs (Intel Xeon).", "phonopy, phonon density of states from given force constants (24 atoms): 5 s on 4 vCPUs (Intel Xeon).", "phonopy, phonon dispersion from given force constants (24 atoms): 2 s on 4 vCPUs (Intel Xeon).", "Together these used 519 vCPU-hours."]}}